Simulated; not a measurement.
{"material": "amorphous La₀.₇Ba₀.₃O₁.₃₅ on Si", "family": "amorphous insulators on silicon, germanium and other cubic channels", "design": {"channel": "Si", "host": "La", "guest": "Ba", "share": 0.3, "nitrogen": 0}, "what": "one periodic stack of amorphous La₀.₇Ba₀.₃O₁.₃₅ and Si(001), with two interfaces", "formula": "Ba13La30O74Si88", "method": "A stack is periodic, with two abrupt interfaces on Si(001), and has no native oxide, interlayer, hydrogen or fixed charge. The insulator has just enough extra anions to take the electrons of the faces' cut bonds. The insulator was melted and quenched between the faces by the learned potential PET-MAD, with every mass set to 25 u, under restraints that keep the channel whole, its back bonds free of anions, the anions apart and the film unpolarised. Then r²SCAN relaxed it for up to about eight steps at one k-point, with the channel's inner planes held, and lined up the two sides by the potentials at their atoms. The insulator's edges are medians over 6 cells of the glass alone, which PET-MAD quenched and r²SCAN relaxed. They are from PBE0 with 1/ε∞ of exact exchange, in one snapshot of PET-MAD's zero-point and 300 K vibrations. The channel's edges are HSE06's at r²SCAN's lattice, with the valence edge raised as spin–orbit coupling raises r²SCAN's. The code is our DFT code, but for the channel's lattice and spin–orbit shift and the glass's ε∞, which are VASP's.", "check_against_measurements": {"summary": "This method failed its check, against internal photoemission from one group on 12 channels and photoemission from seven groups on silicon. Between channels, a change in the insulator's conduction edge over the channel's valence edge was 0.68 eV off (root mean square), where 0.5 was allowed and predicting no change gives 0.70. A change of insulator was 0.69 eV off for electrons, against 0.64, and 0.87 for holes, against 0.92. Without silica, both were about twice as far off as predicting no change. Against internal photoemission, the conduction edges of insulators other than silica lay 0.5 eV too low on silicon, on average, and 0.5 eV too high on germanium. Barriers for holes were 0.7 eV too high on average, and Al₂O₃'s and HfO₂'s on silicon 0.9 to 2.3 eV too high. Nine of the alloy channels weren't compared, SiGe among them. The channel's gap, which the barrier for electrons subtracts, is unchecked, as are the density, the permittivity and the bonds.", "properties": {}}, "caveats": ["The potential feels no long-range field, and it sets where the ions near the interface end up, and so the interface's dipole. Melting eight pairs again in r²SCAN moved their mean barriers by up to 0.7 eV, and the standard errors leave that out.", "A stack has a gap if r²SCAN gives it over 0.3 eV at its one k-point. The others are averaged in, and the mean is unsound if they are the majority.", "By our own rule, a cell is partly crystallised if its cations' strongest Bragg peak is over half a perfect crystal's. Glassy ones have 0.15 to 0.4 of it, and some lie between.", "The hybrid's gaps of these glasses can miss those of real films by about 2 eV either way. Silica's is 9.9 eV against a measured 8.9 (Afanas'ev and Stesmans, 2000)."], "against_photoemission": "This very pair wasn't compared. In the check's AlLaO₃ on Si, the insulator's conduction edge over the channel's valence edge is within 0.1 eV of one group's measured value, and the barrier for holes is 0.36 eV above what follows from that group's gap of the insulator. In the check's LaLuO₃ on Si, the insulator's conduction edge over the channel's valence edge is 0.12 eV below one group's measured value, and the barrier for holes is 0.21 eV above what follows from that group's gap of the insulator. In the check's LaScO₃ on Si, the insulator's conduction edge over the channel's valence edge is 0.18 eV below one group's measured value, and the barrier for holes is within 0.1 eV of what follows from that group's gap of the insulator. This design may miss by another amount.", "this_stack": {"electron_barrier_ev": 1.985, "hole_barrier_ev": 1.556, "r2scan_gap_at_one_k_point_ev": 0.03}, "mean_of_all_stacks": {"electron_barrier_ev": 1.334, "hole_barrier_ev": 2.207, "percent_with_a_gap": 90.0}, "partly_crystallised": false, "strongest_bragg_peak_of_the_cations": 0.315, "mean_atom_of_the_channel_faces": {"bonds_to_insulator_anions": 1.875, "bonds_to_insulator_cations": 0.0, "bonds_along_the_face": 0.125, "share_with_under_four_bonds": 0.0}, "largest_force_left_ev_angstrom": 0.216, "quench_ps": 13.8, "structure_from_learned_potential": {"lattice_angstrom": [[10.88, 0.0, 0.0], [0.0, 10.88, 0.0], [0.0, 0.0, 37.341]], "sites_fractional": [["Si", 0.0044, 0.0024, 0.3719], ["Si", 0.3088, 0.2905, 0.3744], ["Si", 0.0242, 0.5203, 0.3652], ["Si", 0.2246, 0.7455, 0.3679], ["Si", 0.519, 0.004, 0.3591], ["Si", 0.7236, 0.2217, 0.3674], ["Si", 0.5016, 0.5003, 0.357], ["Si", 0.702, 0.7009, 0.3704], ["Si", 0.1408, 0.3728, 0.3336], ["Si", 0.3749, 0.132, 0.3309], ["Si", 0.1146, 0.8772, 0.3295], ["Si", 0.3685, 0.6356, 0.3289], ["Si", 0.6289, 0.3658, 0.3266], ["Si", 0.881, 0.126, 0.3319], ["Si", 0.6314, 0.8597, 0.3278], ["Si", 0.868, 0.6201, 0.3316], ["Si", 0.0054, 0.2521, 0.2944], ["Si", 0.2469, 0.0029, 0.2938], ["Si", 0.993, 0.7484, 0.2928], ["Si", 0.2503, 0.5016, 0.2926], ["Si", 0.4981, 0.2469, 0.291], ["Si", 0.7558, 0.9981, 0.2932], ["Si", 0.4979, 0.7498, 0.291], ["Si", 0.7518, 0.4972, 0.2918], ["Si", 0.125, 0.125, 0.2549], ["Si", 0.375, 0.375, 0.2549], ["Si", 0.125, 0.625, 0.2549], ["Si", 0.375, 0.875, 0.2549], ["Si", 0.625, 0.125, 0.2549], ["Si", 0.875, 0.375, 0.2549], ["Si", 0.625, 0.625, 0.2549], ["Si", 0.875, 0.875, 0.2549], ["Si", 0.0, 0.0, 0.2185], ["Si", 0.25, 0.25, 0.2185], ["Si", 0.0, 0.5, 0.2185], ["Si", 0.25, 0.75, 0.2185], ["Si", 0.5, 0.0, 0.2185], ["Si", 0.75, 0.25, 0.2185], ["Si", 0.5, 0.5, 0.2185], ["Si", 0.75, 0.75, 0.2185], ["Si", 0.125, 0.375, 0.1821], ["Si", 0.375, 0.125, 0.1821], ["Si", 0.125, 0.875, 0.1821], ["Si", 0.375, 0.625, 0.1821], ["Si", 0.625, 0.375, 0.1821], ["Si", 0.875, 0.125, 0.1821], ["Si", 0.625, 0.875, 0.1821], ["Si", 0.875, 0.625, 0.1821], ["Si", 0.0, 0.25, 0.1457], ["Si", 0.25, 0.0, 0.1457], ["Si", 0.0, 0.75, 0.1457], ["Si", 0.25, 0.5, 0.1457], ["Si", 0.5, 0.25, 0.1457], ["Si", 0.75, 0.0, 0.1457], ["Si", 0.5, 0.75, 0.1457], ["Si", 0.75, 0.5, 0.1457], ["Si", 0.125, 0.125, 0.1093], ["Si", 0.375, 0.375, 0.1093], ["Si", 0.125, 0.625, 0.1093], ["Si", 0.375, 0.875, 0.1093], ["Si", 0.625, 0.125, 0.1093], ["Si", 0.875, 0.375, 0.1093], ["Si", 0.625, 0.625, 0.1093], ["Si", 0.875, 0.875, 0.1093], ["Si", 0.003, 0.0005, 0.073], ["Si", 0.2441, 0.2519, 0.0741], ["Si", 0.9994, 0.5053, 0.071], ["Si", 0.2519, 0.7446, 0.0711], ["Si", 0.5048, 0.9992, 0.0729], ["Si", 0.7492, 0.2485, 0.0728], ["Si", 0.503, 0.5012, 0.0724], ["Si", 0.7487, 0.7504, 0.0714], ["Si", 0.1321, 0.3811, 0.0355], ["Si", 0.372, 0.126, 0.0403], ["Si", 0.124, 0.874, 0.036], ["Si", 0.384, 0.6215, 0.0329], ["Si", 0.6262, 0.3745, 0.0361], ["Si", 0.8816, 0.1293, 0.0371], ["Si", 0.6334, 0.8829, 0.0337], ["Si", 0.8701, 0.6279, 0.0328], ["Si", 0.9847, 0.2752, 0.0007], ["Si", 0.2754, 0.9809, 0.0028], ["Si", 0.9801, 0.7754, 0.9975], ["Si", 0.3021, 0.452, 0.9995], ["Si", 0.457, 0.2846, 0.0065], ["Si", 0.78, 0.9967, 0.9972], ["Si", 0.4918, 0.7724, 0.9976], ["Si", 0.7641, 0.4763, 0.9962], ["O", 0.2335, 0.8068, 0.4072], ["La", 0.7647, 0.825, 0.7179], ["O", 0.3758, 0.8705, 0.9941], ["O", 0.1318, 0.6227, 0.8862], ["O", 0.829, 0.6255, 0.6895], ["O", 0.3799, 0.9571, 0.87], ["O", 0.8255, 0.949, 0.8953], ["O", 0.9764, 0.4858, 0.405], ["O", 0.6413, 0.3046, 0.7096], ["O", 0.7589, 0.2574, 0.4084], ["O", 0.0988, 0.5189, 0.6434], ["O", 0.5905, 0.7602, 0.6853], ["O", 0.368, 0.5072, 0.6862], ["La", 0.6241, 0.2919, 0.9226], ["O", 0.0591, 0.8532, 0.6047], ["La", 0.1445, 0.9684, 0.8394], ["O", 0.2472, 0.1461, 0.8168], ["O", 0.479, 0.9318, 0.3953], ["La", 0.9701, 0.3398, 0.6325], ["O", 0.7008, 0.9511, 0.4869], ["O", 0.3998, 0.2744, 0.8964], ["La", 0.8011, 0.6678, 0.8172], ["O", 0.833, 0.3073, 0.9017], ["O", 0.4733, 0.2326, 0.9661], ["La", 0.9601, 0.7886, 0.9029], ["La", 0.0946, 0.2931, 0.827], ["La", 0.6845, 0.9632, 0.4295], ["La", 0.12, 0.6197, 0.8217], ["O", 0.9685, 0.8166, 0.8392], ["O", 0.957, 0.4544, 0.8424], ["O", 0.0461, 0.3017, 0.7652], ["Ba", 0.2819, 0.8116, 0.9217], ["Ba", 0.4649, 0.4621, 0.7836], ["O", 0.4991, 0.5082, 0.6142], ["Ba", 0.5951, 0.3198, 0.5833], ["O", 0.5096, 0.0899, 0.4498], ["O", 0.8819, 0.1457, 0.6172], ["La", 0.6717, 0.5989, 0.6467], ["O", 0.2684, 0.8984, 0.723], ["Ba", 0.9996, 0.2613, 0.4172], ["O", 0.4429, 0.9424, 0.5676], ["La", 0.9397, 0.1194, 0.911], ["O", 0.7831, 0.7636, 0.621], ["Ba", 0.6028, 0.9527, 0.9125], ["O", 0.2179, 0.6322, 0.7448], ["O", 0.7114, 0.4887, 0.7977], ["La", 0.2547, 0.2259, 0.9383], ["La", 0.3243, 0.4815, 0.8861], ["O", 0.0781, 0.0068, 0.7715], ["La", 0.432, 0.2931, 0.6837], ["O", 0.5522, 0.2445, 0.5195], ["La", 0.8064, 0.9761, 0.8305], ["La", 0.5198, 0.0399, 0.5117], ["O", 0.3082, 0.9716, 0.4903], ["La", 0.3127, 0.5823, 0.6313], ["O", 0.0404, 0.2198, 0.9645], ["O", 0.1288, 0.3169, 0.8941], ["O", 0.1121, 0.0723, 0.3939], ["O", 0.7975, 0.165, 0.7888], ["Ba", 0.87, 0.9459, 0.583], ["O", 0.4133, 0.2582, 0.7442], ["O", 0.2625, 0.4544, 0.828], ["O", 0.7858, 0.8514, 0.7783], ["La", 0.3955, 0.7229, 0.7184], ["Ba", 0.8315, 0.4557, 0.7381], ["O", 0.2507, 0.1797, 0.6906], ["Ba", 0.249, 0.8772, 0.5478], ["O", 0.7526, 0.0439, 0.7134], ["O", 0.7797, 0.4115, 0.6276], ["O", 0.4693, 0.015, 0.7882], ["O", 0.9693, 0.1196, 0.8485], ["La", 0.6056, 0.1516, 0.7587], ["O", 0.4164, 0.4021, 0.382], ["La", 0.7405, 0.1843, 0.6666], ["O", 0.743, 0.7519, 0.4092], ["La", 0.977, 0.711, 0.647], ["O", 0.8789, 0.885, 0.9855], ["O", 0.6524, 0.8061, 0.8516], ["O", 0.9894, 0.8501, 0.6947], ["O", 0.9083, 0.951, 0.4022], ["La", 0.9725, 0.4673, 0.905], ["Ba", 0.5196, 0.9182, 0.6298], ["La", 0.624, 0.6325, 0.9033], ["O", 0.5449, 0.1662, 0.6405], ["O", 0.424, 0.6676, 0.8798], ["Ba", 0.5377, 0.3052, 0.4484], ["O", 0.2802, 0.454, 0.9564], ["Ba", 0.9749, 0.7356, 0.4234], ["O", 0.6234, 0.1076, 0.3739], ["La", 0.4408, 0.1508, 0.8454], ["O", 0.2411, 0.0291, 0.9638], ["O", 0.122, 0.6334, 0.3747], ["La", 0.2834, 0.0873, 0.7547], ["La", 0.3107, 0.0095, 0.4296], ["O", 0.5326, 0.7466, 0.9569], ["O", 0.5669, 0.2699, 0.8091], ["O", 0.962, 0.6334, 0.7759], ["La", 0.4539, 0.8144, 0.8221], ["O", 0.0392, 0.7202, 0.9618], ["O", 0.6427, 0.147, 0.8753], ["La", 0.7487, 0.3255, 0.8372], ["O", 0.2304, 0.7983, 0.8112], ["O", 0.5908, 0.444, 0.8819], ["Ba", 0.156, 0.431, 0.7172], ["O", 0.8797, 0.3788, 0.9894], ["La", 0.0875, 0.7983, 0.7505], ["Ba", 0.1826, 0.9689, 0.6619], ["O", 0.599, 0.5899, 0.3797], ["O", 0.2846, 0.2433, 0.4148], ["O", 0.8287, 0.6269, 0.8871], ["O", 0.3307, 0.7767, 0.648], ["O", 0.0961, 0.9563, 0.9006], ["O", 0.4965, 0.697, 0.7714], ["La", 0.9436, 0.1357, 0.7439], ["O", 0.7029, 0.5032, 0.9579], ["O", 0.7364, 0.0709, 0.9624], ["O", 0.9334, 0.2852, 0.6899]]}, "structure_after_r2scan": {"lattice_angstrom": [[10.88, 0.0, 0.0], [0.0, 10.88, 0.0], [0.0, 0.0, 37.341]], "sites_fractional": [["Si", 0.0021, 0.003, 0.3707], ["Si", 0.3053, 0.2919, 0.3733], ["Si", 0.0213, 0.5197, 0.3642], ["Si", 0.2217, 0.7451, 0.3667], ["Si", 0.5191, 0.0042, 0.3592], ["Si", 0.7267, 0.2193, 0.3672], ["Si", 0.501, 0.5007, 0.3558], ["Si", 0.7025, 0.7036, 0.3698], ["Si", 0.1392, 0.3729, 0.3323], ["Si", 0.374, 0.132, 0.3308], ["Si", 0.1143, 0.8789, 0.3282], ["Si", 0.3673, 0.6366, 0.328], ["Si", 0.6307, 0.3648, 0.3265], ["Si", 0.8794, 0.1243, 0.3302], ["Si", 0.6307, 0.8607, 0.3271], ["Si", 0.8663, 0.6211, 0.3306], ["Si", 0.0046, 0.2517, 0.294], ["Si", 0.2475, 0.0032, 0.2936], ["Si", 0.9931, 0.7483, 0.2927], ["Si", 0.2498, 0.5019, 0.2924], ["Si", 0.4984, 0.2468, 0.2913], ["Si", 0.7547, 0.9973, 0.2928], ["Si", 0.4979, 0.7499, 0.2908], ["Si", 0.7512, 0.4968, 0.2916], ["Si", 0.125, 0.125, 0.2549], ["Si", 0.375, 0.375, 0.2549], ["Si", 0.125, 0.625, 0.2549], ["Si", 0.375, 0.875, 0.2549], ["Si", 0.625, 0.125, 0.2549], ["Si", 0.875, 0.375, 0.2549], ["Si", 0.625, 0.625, 0.2549], ["Si", 0.875, 0.875, 0.2549], ["Si", 0.0, 0.0, 0.2185], ["Si", 0.25, 0.25, 0.2185], ["Si", 0.0, 0.5, 0.2185], ["Si", 0.25, 0.75, 0.2185], ["Si", 0.5, 0.0, 0.2185], ["Si", 0.75, 0.25, 0.2185], ["Si", 0.5, 0.5, 0.2185], ["Si", 0.75, 0.75, 0.2185], ["Si", 0.125, 0.375, 0.1821], ["Si", 0.375, 0.125, 0.1821], ["Si", 0.125, 0.875, 0.1821], ["Si", 0.375, 0.625, 0.1821], ["Si", 0.625, 0.375, 0.1821], ["Si", 0.875, 0.125, 0.1821], ["Si", 0.625, 0.875, 0.1821], ["Si", 0.875, 0.625, 0.1821], ["Si", 0.0, 0.25, 0.1457], ["Si", 0.25, 0.0, 0.1457], ["Si", 0.0, 0.75, 0.1457], ["Si", 0.25, 0.5, 0.1457], ["Si", 0.5, 0.25, 0.1457], ["Si", 0.75, 0.0, 0.1457], ["Si", 0.5, 0.75, 0.1457], ["Si", 0.75, 0.5, 0.1457], ["Si", 0.125, 0.125, 0.1093], ["Si", 0.375, 0.375, 0.1093], ["Si", 0.125, 0.625, 0.1093], ["Si", 0.375, 0.875, 0.1093], ["Si", 0.625, 0.125, 0.1093], ["Si", 0.875, 0.375, 0.1093], ["Si", 0.625, 0.625, 0.1093], ["Si", 0.875, 0.875, 0.1093], ["Si", 0.002, 0.0008, 0.0729], ["Si", 0.2436, 0.2516, 0.0739], ["Si", 0.9986, 0.5048, 0.0708], ["Si", 0.2515, 0.745, 0.071], ["Si", 0.504, 0.9994, 0.0729], ["Si", 0.7486, 0.249, 0.0727], ["Si", 0.5029, 0.5015, 0.0723], ["Si", 0.7488, 0.7506, 0.0713], ["Si", 0.1297, 0.3797, 0.0351], ["Si", 0.3719, 0.1261, 0.0402], ["Si", 0.123, 0.8741, 0.0361], ["Si", 0.382, 0.621, 0.0328], ["Si", 0.6243, 0.3736, 0.0357], ["Si", 0.8798, 0.1295, 0.037], ["Si", 0.6321, 0.8833, 0.034], ["Si", 0.8695, 0.6272, 0.0325], ["Si", 0.9806, 0.2752, 0.9999], ["Si", 0.2733, 0.9817, 0.0026], ["Si", 0.9796, 0.7758, 0.997], ["Si", 0.3, 0.4506, 0.9996], ["Si", 0.4544, 0.2848, 0.0057], ["Si", 0.7788, 0.9959, 0.997], ["Si", 0.4893, 0.774, 0.998], ["Si", 0.7616, 0.4761, 0.9957], ["O", 0.2298, 0.8061, 0.4057], ["La", 0.732, 0.8238, 0.7174], ["O", 0.3735, 0.8715, 0.9936], ["O", 0.1249, 0.6242, 0.8845], ["O", 0.7987, 0.6354, 0.685], ["O", 0.3671, 0.9573, 0.8681], ["O", 0.8176, 0.9453, 0.8944], ["O", 0.9743, 0.4862, 0.404], ["O", 0.6243, 0.3071, 0.708], ["O", 0.7677, 0.2512, 0.4077], ["O", 0.0736, 0.5408, 0.6369], ["O", 0.551, 0.7646, 0.6836], ["O", 0.3483, 0.5193, 0.687], ["La", 0.6109, 0.2997, 0.9197], ["O", 0.0257, 0.8799, 0.6009], ["La", 0.1364, 0.9676, 0.8379], ["O", 0.2376, 0.1448, 0.8147], ["O", 0.4796, 0.9293, 0.3945], ["La", 0.938, 0.3645, 0.6283], ["O", 0.6914, 0.9557, 0.4876], ["O", 0.3892, 0.2705, 0.8947], ["La", 0.7956, 0.6541, 0.8173], ["O", 0.8203, 0.3107, 0.8988], ["O", 0.4682, 0.2344, 0.9652], ["La", 0.9562, 0.7887, 0.9015], ["La", 0.091, 0.2949, 0.8259], ["La", 0.6797, 0.9671, 0.4315], ["La", 0.1148, 0.6202, 0.8193], ["O", 0.9658, 0.8114, 0.8374], ["O", 0.9521, 0.4578, 0.8403], ["O", 0.0246, 0.2991, 0.7638], ["Ba", 0.2722, 0.8175, 0.9212], ["Ba", 0.4623, 0.4572, 0.7855], ["O", 0.4668, 0.5048, 0.6123], ["Ba", 0.5777, 0.3212, 0.5838], ["O", 0.5056, 0.092, 0.4481], ["O", 0.84, 0.1737, 0.6101], ["La", 0.6395, 0.6133, 0.6433], ["O", 0.2467, 0.892, 0.7185], ["Ba", 0.009, 0.2644, 0.4198], ["O", 0.437, 0.9797, 0.5684], ["La", 0.9281, 0.1211, 0.909], ["O", 0.7484, 0.7866, 0.6188], ["Ba", 0.5974, 0.958, 0.9128], ["O", 0.1945, 0.6293, 0.7465], ["O", 0.7075, 0.4773, 0.7969], ["La", 0.2456, 0.226, 0.9368], ["La", 0.3211, 0.4866, 0.8856], ["O", 0.0646, 0.0066, 0.7695], ["La", 0.415, 0.3024, 0.6839], ["O", 0.5385, 0.2522, 0.5151], ["La", 0.7986, 0.9663, 0.8284], ["La", 0.5021, 0.0457, 0.5124], ["O", 0.3026, 0.979, 0.4885], ["La", 0.2907, 0.5949, 0.6331], ["O", 0.0331, 0.2189, 0.9634], ["O", 0.1158, 0.3127, 0.8928], ["O", 0.1078, 0.0798, 0.3911], ["O", 0.7827, 0.1519, 0.786], ["Ba", 0.8343, 0.966, 0.5789], ["O", 0.3963, 0.2591, 0.7439], ["O", 0.2579, 0.4563, 0.8274], ["O", 0.7957, 0.8488, 0.7748], ["La", 0.3753, 0.7191, 0.7243], ["Ba", 0.8127, 0.4593, 0.7354], ["O", 0.2372, 0.179, 0.6897], ["Ba", 0.2381, 0.8815, 0.5622], ["O", 0.7252, 0.0396, 0.71], ["O", 0.7551, 0.4454, 0.62], ["O", 0.4568, 0.0097, 0.7854], ["O", 0.9516, 0.1276, 0.846], ["La", 0.5895, 0.1501, 0.7566], ["O", 0.413, 0.4036, 0.3795], ["La", 0.7247, 0.187, 0.6658], ["O", 0.7428, 0.7516, 0.4086], ["La", 0.943, 0.7296, 0.6436], ["O", 0.8772, 0.8843, 0.9856], ["O", 0.6464, 0.8055, 0.8492], ["O", 0.9624, 0.8584, 0.6931], ["O", 0.9089, 0.9446, 0.4001], ["La", 0.9645, 0.4674, 0.9032], ["Ba", 0.5031, 0.934, 0.6318], ["La", 0.6166, 0.6424, 0.9033], ["O", 0.5281, 0.1811, 0.641], ["O", 0.4157, 0.6786, 0.8798], ["Ba", 0.535, 0.3097, 0.4512], ["O", 0.2755, 0.4511, 0.9565], ["Ba", 0.9739, 0.7355, 0.4239], ["O", 0.6232, 0.1086, 0.3723], ["La", 0.4318, 0.1486, 0.844], ["O", 0.237, 0.0303, 0.9638], ["O", 0.12, 0.6326, 0.3723], ["La", 0.2714, 0.0807, 0.7533], ["La", 0.3098, 0.0107, 0.4306], ["O", 0.5333, 0.7491, 0.9575], ["O", 0.5622, 0.2637, 0.8079], ["O", 0.9454, 0.6239, 0.7729], ["La", 0.4448, 0.8122, 0.8232], ["O", 0.0399, 0.723, 0.9612], ["O", 0.6341, 0.1467, 0.8742], ["La", 0.7549, 0.3052, 0.8333], ["O", 0.2251, 0.8015, 0.8083], ["O", 0.5585, 0.4586, 0.8838], ["Ba", 0.1365, 0.4279, 0.7182], ["O", 0.8778, 0.3804, 0.9884], ["La", 0.0552, 0.7981, 0.7493], ["Ba", 0.1541, 0.9799, 0.6618], ["O", 0.598, 0.593, 0.3773], ["O", 0.2759, 0.2495, 0.4137], ["O", 0.8211, 0.627, 0.886], ["O", 0.3026, 0.8027, 0.6259], ["O", 0.0868, 0.9622, 0.8991], ["O", 0.4996, 0.6936, 0.7713], ["La", 0.9282, 0.131, 0.7425], ["O", 0.6984, 0.5033, 0.9577], ["O", 0.7347, 0.069, 0.9621], ["O", 0.9131, 0.2944, 0.6851]]}, "definitions": "The barrier for holes is the channel's valence edge less the insulator's, and that for electrons is the insulator's conduction edge less the channel's. By our own rule, the glass's valence edge passes over one filled level for every 20 anions, which in oxides usually puts it 0.2 to 0.7 eV under the highest, and with nitrogen can put it further. Its conduction edge passes over up to as many empty levels that are spread over fewer than ten atoms.", "run_times": ["r²SCAN and HSE06 on the channel's crystal in our DFT code (8 atoms): 26 s on 16 vCPUs (Intel Xeon).", "melt, quench and vibrations of the glass with PET-MAD, 6 runs (94 atoms): 910 to 2,899 s each on 4 vCPUs (AMD EPYC, Intel Xeon).", "r²SCAN relaxation of the glass in our DFT code, 6 runs (94 atoms): 314 to 965 s each on 16 vCPUs (AMD EPYC, Intel Xeon).", "levels of the glass in our DFT code, once with HSE06 and twice with dielectric-dependent PBE0, 6 runs (94 atoms): 373 to 571 s each on 16 vCPUs (AMD EPYC, Intel Xeon).", "melt and quench of the insulator on the channel with PET-MAD, 10 runs (205 atoms): 444 to 1,368 s each on 16 vCPUs (AMD EPYC, Intel Xeon).", "r²SCAN relaxation of the stack in our DFT code, 10 runs (205 atoms): 143 to 849 s each on 16 vCPUs (AMD EPYC, Intel Xeon)."]}